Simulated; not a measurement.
{"material": "amorphous Tm₁O₁.₂₉N₀.₁₄ on Ge", "family": "amorphous insulators on silicon, germanium and other cubic channels", "design": {"channel": "Ge", "host": "Tm", "guest": null, "share": 0.5, "nitrogen": 0.1}, "what": "one periodic stack of partly crystallised Tm₁O₁.₂₉N₀.₁₄ and Ge(001), with two interfaces", "formula": "Tm51Ge88N9O79", "method": "A stack is periodic, with two abrupt interfaces on Ge(001), and has no native oxide, interlayer, hydrogen or fixed charge. The insulator has just enough extra anions to take the electrons of the faces' cut bonds. The insulator was melted and quenched between the faces by the learned potential PET-MAD, with every mass set to 25 u, under restraints that keep the channel whole, its back bonds free of anions, the anions apart and the film unpolarised. Then r²SCAN relaxed it for up to about eight steps at one k-point, with the channel's inner planes held, and lined up the two sides by the potentials at their atoms. The insulator's edges are medians over 6 cells of the glass alone, which PET-MAD quenched and r²SCAN relaxed. They are from PBE0 with 1/ε∞ of exact exchange, in one snapshot of PET-MAD's zero-point and 300 K vibrations. The channel's edges are HSE06's at r²SCAN's lattice, with the valence edge raised as spin–orbit coupling raises r²SCAN's. The code is our DFT code, but for the channel's lattice and spin–orbit shift and the glass's ε∞, which are VASP's.", "check_against_measurements": {"summary": "This method failed its check, against internal photoemission from one group on 12 channels and photoemission from seven groups on silicon. Between channels, a change in the insulator's conduction edge over the channel's valence edge was 0.68 eV off (root mean square), where 0.5 was allowed and predicting no change gives 0.70. A change of insulator was 0.69 eV off for electrons, against 0.64, and 0.87 for holes, against 0.92. Without silica, both were about twice as far off as predicting no change. Against internal photoemission, the conduction edges of insulators other than silica lay 0.5 eV too low on silicon, on average, and 0.5 eV too high on germanium. Barriers for holes were 0.7 eV too high on average, and Al₂O₃'s and HfO₂'s on silicon 0.9 to 2.3 eV too high. Nine of the alloy channels weren't compared, SiGe among them. The channel's gap, which the barrier for electrons subtracts, is unchecked, as are the density, the permittivity and the bonds.", "properties": {}}, "known_limit": "Where our DFT code holds a lanthanide's 4f shell in the core, it uses pslibrary's PAW files with an added f projector. That projector was set by agreement with VASP, so a repeat in VASP isn't wholly independent.", "caveats": ["The potential feels no long-range field, and it sets where the ions near the interface end up, and so the interface's dipole. Melting eight pairs again in r²SCAN moved their mean barriers by up to 0.7 eV, and the standard errors leave that out.", "A stack has a gap if r²SCAN gives it over 0.3 eV at its one k-point. The others are averaged in, and the mean is unsound if they are the majority.", "The learned potential treated Tm as Lu. DFT has Tm with its 4f shell in the core, so the edges leave out any 4f levels.", "By our own rule, a cell is partly crystallised if its cations' strongest Bragg peak is over half a perfect crystal's. Glassy ones have 0.15 to 0.4 of it, and some lie between.", "The hybrid's gaps of these glasses can miss those of real films by about 2 eV either way. Silica's is 9.9 eV against a measured 8.9 (Afanas'ev and Stesmans, 2000)."], "this_stack": {"electron_barrier_ev": 2.015, "hole_barrier_ev": 1.747, "r2scan_gap_at_one_k_point_ev": 0.84}, "mean_of_all_stacks": {"electron_barrier_ev": 2.286, "hole_barrier_ev": 1.475, "percent_with_a_gap": 50.0}, "partly_crystallised": true, "strongest_bragg_peak_of_the_cations": 0.562, "mean_atom_of_the_channel_faces": {"bonds_to_insulator_anions": 2.0, "bonds_to_insulator_cations": 0.0, "bonds_along_the_face": 0.0, "share_with_under_four_bonds": 0.0}, "largest_force_left_ev_angstrom": 0.182, "quench_ps": 14.4, "structure_from_learned_potential": {"lattice_angstrom": [[11.361, 0.0, 0.0], [0.0, 11.361, 0.0], [0.0, 0.0, 30.845]], "sites_fractional": [["Ge", 0.031, 0.0165, 0.4579], ["Ge", 0.2242, 0.2234, 0.4634], ["Ge", 0.0256, 0.5084, 0.4603], ["Ge", 0.2203, 0.7349, 0.464], ["Ge", 0.5241, 0.9973, 0.4519], ["Ge", 0.733, 0.2081, 0.4627], ["Ge", 0.5205, 0.5182, 0.466], ["Ge", 0.71, 0.7334, 0.4647], ["Ge", 0.1269, 0.3657, 0.4141], ["Ge", 0.3804, 0.1313, 0.4169], ["Ge", 0.1228, 0.8693, 0.4123], ["Ge", 0.3711, 0.6213, 0.4201], ["Ge", 0.6286, 0.3721, 0.4204], ["Ge", 0.8812, 0.1214, 0.4138], ["Ge", 0.6308, 0.8617, 0.4072], ["Ge", 0.8704, 0.6256, 0.4216], ["Ge", 0.9976, 0.25, 0.3677], ["Ge", 0.2543, 0.0007, 0.3701], ["Ge", 0.9927, 0.7449, 0.3698], ["Ge", 0.251, 0.4979, 0.3703], ["Ge", 0.503, 0.2543, 0.3701], ["Ge", 0.7547, 0.9988, 0.3673], ["Ge", 0.4913, 0.7425, 0.3683], ["Ge", 0.7525, 0.4981, 0.3722], ["Ge", 0.125, 0.125, 0.3223], ["Ge", 0.375, 0.375, 0.3223], ["Ge", 0.125, 0.625, 0.3223], ["Ge", 0.375, 0.875, 0.3223], ["Ge", 0.625, 0.125, 0.3223], ["Ge", 0.875, 0.375, 0.3223], ["Ge", 0.625, 0.625, 0.3223], ["Ge", 0.875, 0.875, 0.3223], ["Ge", 0.0, 0.0, 0.2762], ["Ge", 0.25, 0.25, 0.2762], ["Ge", 0.0, 0.5, 0.2762], ["Ge", 0.25, 0.75, 0.2762], ["Ge", 0.5, 0.0, 0.2762], ["Ge", 0.75, 0.25, 0.2762], ["Ge", 0.5, 0.5, 0.2762], ["Ge", 0.75, 0.75, 0.2762], ["Ge", 0.125, 0.375, 0.2302], ["Ge", 0.375, 0.125, 0.2302], ["Ge", 0.125, 0.875, 0.2302], ["Ge", 0.375, 0.625, 0.2302], ["Ge", 0.625, 0.375, 0.2302], ["Ge", 0.875, 0.125, 0.2302], ["Ge", 0.625, 0.875, 0.2302], ["Ge", 0.875, 0.625, 0.2302], ["Ge", 0.0, 0.25, 0.1842], ["Ge", 0.25, 0.0, 0.1842], ["Ge", 0.0, 0.75, 0.1842], ["Ge", 0.25, 0.5, 0.1842], ["Ge", 0.5, 0.25, 0.1842], ["Ge", 0.75, 0.0, 0.1842], ["Ge", 0.5, 0.75, 0.1842], ["Ge", 0.75, 0.5, 0.1842], ["Ge", 0.125, 0.125, 0.1381], ["Ge", 0.375, 0.375, 0.1381], ["Ge", 0.125, 0.625, 0.1381], ["Ge", 0.375, 0.875, 0.1381], ["Ge", 0.625, 0.125, 0.1381], ["Ge", 0.875, 0.375, 0.1381], ["Ge", 0.625, 0.625, 0.1381], ["Ge", 0.875, 0.875, 0.1381], ["Ge", 0.0004, 0.0004, 0.0884], ["Ge", 0.2504, 0.2523, 0.0904], ["Ge", 0.9944, 0.5046, 0.093], ["Ge", 0.2457, 0.7619, 0.0909], ["Ge", 0.4947, 0.0045, 0.0898], ["Ge", 0.7457, 0.2543, 0.0903], ["Ge", 0.4947, 0.5014, 0.093], ["Ge", 0.7509, 0.7558, 0.0923], ["Ge", 0.1228, 0.3854, 0.0485], ["Ge", 0.3735, 0.1315, 0.0403], ["Ge", 0.1313, 0.8845, 0.0383], ["Ge", 0.3754, 0.6342, 0.0497], ["Ge", 0.6122, 0.3777, 0.0449], ["Ge", 0.8753, 0.1344, 0.0438], ["Ge", 0.6262, 0.8792, 0.046], ["Ge", 0.8828, 0.64, 0.0467], ["Ge", 0.0163, 0.252, 0.9995], ["Ge", 0.2415, 0.0297, 0.9881], ["Ge", 0.0308, 0.7289, 0.9947], ["Ge", 0.2332, 0.5289, 0.0067], ["Ge", 0.5097, 0.2419, 0.9902], ["Ge", 0.7308, 0.0231, 0.0003], ["Ge", 0.5277, 0.7259, 0.0033], ["Ge", 0.7374, 0.5215, 0.0097], ["N", 0.9986, 0.0184, 0.8842], ["O", 0.6603, 0.6566, 0.6957], ["Tm", 0.1097, 0.6615, 0.9028], ["O", 0.4863, 0.4359, 0.515], ["Tm", 0.0731, 0.6591, 0.6492], ["Tm", 0.8068, 0.792, 0.7179], ["O", 0.5988, 0.4717, 0.6288], ["O", 0.7462, 0.0095, 0.8551], ["O", 0.8013, 0.196, 0.5146], ["O", 0.4214, 0.1367, 0.5465], ["Tm", 0.3958, 0.3161, 0.5555], ["Tm", 0.6225, 0.886, 0.827], ["Tm", 0.2797, 0.4292, 0.6511], ["O", 0.163, 0.7831, 0.6072], ["O", 0.0009, 0.2875, 0.9436], ["Tm", 0.8549, 0.6244, 0.8357], ["O", 0.0137, 0.752, 0.8471], ["Tm", 0.8844, 0.1413, 0.8415], ["Tm", 0.7961, 0.8128, 0.6095], ["Tm", 0.6125, 0.1751, 0.773], ["N", 0.4391, 0.0448, 0.6619], ["Tm", 0.9784, 0.3433, 0.6593], ["O", 0.6414, 0.6261, 0.9794], ["Tm", 0.4048, 0.402, 0.7565], ["Tm", 0.294, 0.1612, 0.6792], ["Tm", 0.1209, 0.915, 0.8475], ["O", 0.2506, 0.7892, 0.8737], ["Tm", 0.8666, 0.3983, 0.9123], ["N", 0.7906, 0.2335, 0.7865], ["O", 0.2843, 0.4491, 0.5804], ["N", 0.6745, 0.1972, 0.6139], ["O", 0.7017, 0.8902, 0.6654], ["Tm", 0.1278, 0.4137, 0.8489], ["Tm", 0.5753, 0.3044, 0.6616], ["O", 0.276, 0.3311, 0.7118], ["O", 0.2268, 0.7984, 0.5181], ["O", 0.7415, 0.5218, 0.8821], ["O", 0.3322, 0.44, 0.9776], ["Tm", 0.909, 0.5622, 0.5573], ["O", 0.4112, 0.7604, 0.7753], ["O", 0.1253, 0.6172, 0.483], ["O", 0.7707, 0.2509, 0.8863], ["O", 0.9939, 0.4419, 0.5113], ["Tm", 0.3919, 0.8772, 0.907], ["O", 0.5199, 0.0064, 0.7772], ["O", 0.0192, 0.2827, 0.7398], ["Tm", 0.5227, 0.0691, 0.5986], ["Tm", 0.0711, 0.6946, 0.7793], ["Tm", 0.7978, 0.3007, 0.5722], ["O", 0.748, 0.763, 0.8667], ["Tm", 0.6567, 0.1128, 0.9061], ["O", 0.0989, 0.4872, 0.6805], ["O", 0.957, 0.9519, 0.5033], ["O", 0.4113, 0.2909, 0.6304], ["Tm", 0.308, 0.9985, 0.5275], ["Tm", 0.5029, 0.6432, 0.6513], ["O", 0.5346, 0.2927, 0.7305], ["Tm", 0.3658, 0.4204, 0.9141], ["O", 0.5079, 0.009, 0.8798], ["Tm", 0.0554, 0.1037, 0.6154], ["O", 0.9916, 0.5211, 0.8825], ["N", 0.1605, 0.0856, 0.481], ["O", 0.6248, 0.1307, 0.9791], ["O", 0.5026, 0.7643, 0.861], ["Tm", 0.0953, 0.9424, 0.7239], ["O", 0.8221, 0.4087, 0.6975], ["O", 0.9145, 0.9478, 0.7103], ["O", 0.4235, 0.8039, 0.6813], ["O", 0.6591, 0.9437, 0.5783], ["O", 0.4528, 0.6634, 0.5779], ["Tm", 0.8524, 0.4025, 0.7646], ["O", 0.8909, 0.6986, 0.7688], ["O", 0.0053, 0.056, 0.7845], ["O", 0.8145, 0.4357, 0.9736], ["O", 0.2362, 0.3451, 0.7966], ["O", 0.4882, 0.7726, 0.9508], ["O", 0.4116, 0.9109, 0.5796], ["O", 0.2424, 0.2993, 0.5145], ["O", 0.7545, 0.4596, 0.5406], ["O", 0.8861, 0.6993, 0.6585], ["Tm", 0.7648, 0.5463, 0.6559], ["O", 0.5187, 0.2526, 0.8335], ["O", 0.1706, 0.8593, 0.7827], ["Tm", 0.5467, 0.8102, 0.5449], ["O", 0.9005, 0.9849, 0.5952], ["O", 0.978, 0.2562, 0.5842], ["O", 0.6604, 0.8139, 0.7635], ["N", 0.5982, 0.6426, 0.4927], ["O", 0.1607, 0.2688, 0.6342], ["O", 0.1687, 0.0156, 0.6648], ["O", 0.8798, 0.4515, 0.6132], ["Tm", 0.8695, 0.8884, 0.9004], ["Tm", 0.1144, 0.3715, 0.5605], ["Tm", 0.581, 0.6347, 0.7576], ["O", 0.5031, 0.5221, 0.8878], ["O", 0.2483, 0.5408, 0.8775], ["Tm", 0.1493, 0.1769, 0.79], ["O", 0.4857, 0.2569, 0.9316], ["O", 0.4846, 0.5175, 0.8034], ["O", 0.2485, 0.0713, 0.7431], ["Tm", 0.0614, 0.8627, 0.5542], ["N", 0.4398, 0.5436, 0.7101], ["O", 0.9226, 0.7436, 0.5649], ["Tm", 0.3685, 0.6456, 0.8339], ["O", 0.7229, 0.5193, 0.7934], ["O", 0.4587, 0.9108, 0.4933], ["O", 0.2516, 0.2863, 0.8891], ["O", 0.2617, 0.0572, 0.8335], ["Tm", 0.1357, 0.4298, 0.7451], ["O", 0.1729, 0.0069, 0.5752], ["O", 0.7233, 0.8348, 0.5084], ["Tm", 0.7756, 0.0634, 0.649], ["Tm", 0.5997, 0.5385, 0.5597], ["Tm", 0.3118, 0.684, 0.7207], ["Tm", 0.3056, 0.9016, 0.6355], ["Tm", 0.6155, 0.4219, 0.8425], ["O", 0.6814, 0.6754, 0.5974], ["O", 0.0076, 0.4959, 0.7936], ["O", 0.9752, 0.7722, 0.9424], ["Tm", 0.6175, 0.6601, 0.9058], ["O", 0.6968, 0.0946, 0.7134], ["O", 0.7593, 0.9791, 0.9459], ["O", 0.2309, 0.5862, 0.7748], ["O", 0.6429, 0.0789, 0.4789], ["O", 0.2885, 0.6211, 0.6458], ["Tm", 0.7887, 0.004, 0.5307], ["O", 0.0842, 0.551, 0.5867], ["O", 0.9266, 0.1625, 0.6671], ["Tm", 0.3424, 0.9486, 0.783], ["N", 0.1428, 0.6264, 0.9736], ["O", 0.0416, 0.2484, 0.8484], ["O", 0.1236, 0.7522, 0.7093], ["Tm", 0.5565, 0.9416, 0.7056], ["Tm", 0.2637, 0.6408, 0.5752], ["Tm", 0.113, 0.1557, 0.9106], ["O", 0.1181, 0.1342, 0.9838], ["Tm", 0.388, 0.1581, 0.8739], ["Tm", 0.8856, 0.1306, 0.7361], ["N", 0.278, 0.0265, 0.9307]]}, "structure_after_r2scan": {"lattice_angstrom": [[11.361, 0.0, 0.0], [0.0, 11.361, 0.0], [0.0, 0.0, 30.845]], "sites_fractional": [["Ge", 0.0274, 0.0201, 0.456], ["Ge", 0.2186, 0.2277, 0.4625], ["Ge", 0.0226, 0.5135, 0.4595], ["Ge", 0.2173, 0.7398, 0.4623], ["Ge", 0.5194, 0.0032, 0.4494], ["Ge", 0.7305, 0.2116, 0.4594], ["Ge", 0.519, 0.5232, 0.4636], ["Ge", 0.7056, 0.7403, 0.4629], ["Ge", 0.123, 0.3702, 0.4135], ["Ge", 0.3766, 0.1379, 0.4166], ["Ge", 0.1202, 0.8735, 0.4111], ["Ge", 0.3692, 0.6252, 0.4197], ["Ge", 0.6268, 0.3768, 0.4191], ["Ge", 0.8792, 0.1246, 0.4123], ["Ge", 0.6261, 0.8659, 0.4059], ["Ge", 0.8691, 0.63, 0.4216], ["Ge", 0.9981, 0.2514, 0.3666], ["Ge", 0.2547, 0.0027, 0.3695], ["Ge", 0.9932, 0.7455, 0.3688], ["Ge", 0.2507, 0.4995, 0.3696], ["Ge", 0.5031, 0.255, 0.3691], ["Ge", 0.7542, 0.9991, 0.3663], ["Ge", 0.4907, 0.7422, 0.3671], ["Ge", 0.7539, 0.5, 0.3712], ["Ge", 0.125, 0.125, 0.3223], ["Ge", 0.375, 0.375, 0.3223], ["Ge", 0.125, 0.625, 0.3223], ["Ge", 0.375, 0.875, 0.3223], ["Ge", 0.625, 0.125, 0.3223], ["Ge", 0.875, 0.375, 0.3223], ["Ge", 0.625, 0.625, 0.3223], ["Ge", 0.875, 0.875, 0.3223], ["Ge", 0.0, 0.0, 0.2762], ["Ge", 0.25, 0.25, 0.2762], ["Ge", 0.0, 0.5, 0.2762], ["Ge", 0.25, 0.75, 0.2762], ["Ge", 0.5, 0.0, 0.2762], ["Ge", 0.75, 0.25, 0.2762], ["Ge", 0.5, 0.5, 0.2762], ["Ge", 0.75, 0.75, 0.2762], ["Ge", 0.125, 0.375, 0.2302], ["Ge", 0.375, 0.125, 0.2302], ["Ge", 0.125, 0.875, 0.2302], ["Ge", 0.375, 0.625, 0.2302], ["Ge", 0.625, 0.375, 0.2302], ["Ge", 0.875, 0.125, 0.2302], ["Ge", 0.625, 0.875, 0.2302], ["Ge", 0.875, 0.625, 0.2302], ["Ge", 0.0, 0.25, 0.1842], ["Ge", 0.25, 0.0, 0.1842], ["Ge", 0.0, 0.75, 0.1842], ["Ge", 0.25, 0.5, 0.1842], ["Ge", 0.5, 0.25, 0.1842], ["Ge", 0.75, 0.0, 0.1842], ["Ge", 0.5, 0.75, 0.1842], ["Ge", 0.75, 0.5, 0.1842], ["Ge", 0.125, 0.125, 0.1381], ["Ge", 0.375, 0.375, 0.1381], ["Ge", 0.125, 0.625, 0.1381], ["Ge", 0.375, 0.875, 0.1381], ["Ge", 0.625, 0.125, 0.1381], ["Ge", 0.875, 0.375, 0.1381], ["Ge", 0.625, 0.625, 0.1381], ["Ge", 0.875, 0.875, 0.1381], ["Ge", 0.0032, 0.9973, 0.0901], ["Ge", 0.2532, 0.2484, 0.0911], ["Ge", 0.996, 0.5024, 0.0934], ["Ge", 0.2503, 0.7566, 0.091], ["Ge", 0.498, 0.0008, 0.0902], ["Ge", 0.746, 0.2516, 0.0912], ["Ge", 0.498, 0.4967, 0.0931], ["Ge", 0.7539, 0.7517, 0.0928], ["Ge", 0.1249, 0.3807, 0.05], ["Ge", 0.3724, 0.1222, 0.0406], ["Ge", 0.1318, 0.8792, 0.0399], ["Ge", 0.3763, 0.6244, 0.0488], ["Ge", 0.6138, 0.3715, 0.0443], ["Ge", 0.8755, 0.1279, 0.0464], ["Ge", 0.6286, 0.8728, 0.0463], ["Ge", 0.8823, 0.6341, 0.0463], ["Ge", 0.0178, 0.2421, 0.0045], ["Ge", 0.2403, 0.0192, 0.9885], ["Ge", 0.0312, 0.7266, 0.9965], ["Ge", 0.2322, 0.5198, 0.0061], ["Ge", 0.5125, 0.2281, 0.9917], ["Ge", 0.7385, 0.014, 0.0019], ["Ge", 0.5307, 0.7184, 0.0043], ["Ge", 0.7394, 0.513, 0.0095], ["N", 0.0101, 0.0228, 0.8778], ["O", 0.6381, 0.6718, 0.692], ["Tm", 0.1086, 0.6504, 0.9055], ["O", 0.4794, 0.4416, 0.5115], ["Tm", 0.0628, 0.6694, 0.6466], ["Tm", 0.8051, 0.7979, 0.7189], ["O", 0.5776, 0.4845, 0.6244], ["O", 0.7574, 0.0028, 0.8559], ["O", 0.7967, 0.1997, 0.5113], ["O", 0.4184, 0.1445, 0.544], ["Tm", 0.3929, 0.3235, 0.5551], ["Tm", 0.6284, 0.8786, 0.8288], ["Tm", 0.2711, 0.4316, 0.6493], ["O", 0.1605, 0.7908, 0.6059], ["O", 0.9899, 0.279, 0.9501], ["Tm", 0.8517, 0.6175, 0.8357], ["O", 0.0142, 0.7521, 0.8513], ["Tm", 0.8801, 0.1478, 0.8378], ["Tm", 0.7958, 0.8193, 0.6084], ["Tm", 0.5937, 0.1705, 0.7696], ["N", 0.4419, 0.0383, 0.6615], ["Tm", 0.9749, 0.3519, 0.653], ["O", 0.6416, 0.6181, 0.9804], ["Tm", 0.3788, 0.3963, 0.7554], ["Tm", 0.3163, 0.1653, 0.6865], ["Tm", 0.1416, 0.901, 0.8561], ["O", 0.2586, 0.7631, 0.8791], ["Tm", 0.8681, 0.3853, 0.9098], ["N", 0.7687, 0.2471, 0.7856], ["O", 0.2818, 0.4586, 0.5778], ["N", 0.6657, 0.2097, 0.6123], ["O", 0.7063, 0.8972, 0.665], ["Tm", 0.1058, 0.4206, 0.8434], ["Tm", 0.5757, 0.3198, 0.6634], ["O", 0.2478, 0.3355, 0.7092], ["O", 0.2237, 0.8044, 0.516], ["O", 0.7368, 0.5095, 0.8803], ["O", 0.3148, 0.4292, 0.9716], ["Tm", 0.8934, 0.5714, 0.557], ["O", 0.3987, 0.7417, 0.7765], ["O", 0.1292, 0.6176, 0.4806], ["O", 0.7611, 0.2446, 0.8846], ["O", 0.9851, 0.4521, 0.5101], ["Tm", 0.3994, 0.8648, 0.9076], ["O", 0.5223, 0.9956, 0.7778], ["O", 0.9613, 0.3239, 0.7238], ["Tm", 0.5159, 0.0802, 0.5981], ["Tm", 0.0653, 0.7046, 0.7798], ["Tm", 0.7904, 0.3071, 0.5689], ["O", 0.7486, 0.7569, 0.8695], ["Tm", 0.6684, 0.0997, 0.9087], ["O", 0.0873, 0.5007, 0.6785], ["O", 0.953, 0.9527, 0.5005], ["O", 0.4032, 0.2893, 0.6306], ["Tm", 0.3056, 0.0065, 0.526], ["Tm", 0.4798, 0.6436, 0.6503], ["O", 0.4813, 0.2615, 0.7256], ["Tm", 0.358, 0.401, 0.9095], ["O", 0.5234, 0.9953, 0.8833], ["Tm", 0.057, 0.1154, 0.6141], ["O", 0.9827, 0.5233, 0.8832], ["N", 0.1564, 0.0887, 0.4797], ["O", 0.6302, 0.1206, 0.981], ["O", 0.5049, 0.7541, 0.8606], ["Tm", 0.0924, 0.9597, 0.7261], ["O", 0.7335, 0.4109, 0.6954], ["O", 0.9097, 0.9569, 0.7167], ["O", 0.4076, 0.8059, 0.6858], ["O", 0.6583, 0.9516, 0.578], ["O", 0.4506, 0.6755, 0.5769], ["Tm", 0.8184, 0.4137, 0.7574], ["O", 0.8865, 0.7059, 0.7709], ["O", 0.0091, 0.1035, 0.7791], ["O", 0.807, 0.4333, 0.9697], ["O", 0.2065, 0.3329, 0.7927], ["O", 0.4926, 0.7623, 0.9514], ["O", 0.4077, 0.9199, 0.5783], ["O", 0.2393, 0.3049, 0.5127], ["O", 0.7448, 0.4613, 0.5358], ["O", 0.8759, 0.704, 0.6605], ["Tm", 0.7435, 0.5576, 0.6523], ["O", 0.5051, 0.2458, 0.8324], ["O", 0.1575, 0.8722, 0.7871], ["Tm", 0.5422, 0.8213, 0.5432], ["O", 0.902, 0.9903, 0.5918], ["O", 0.9689, 0.2598, 0.5795], ["O", 0.6545, 0.8072, 0.7642], ["N", 0.5923, 0.6507, 0.4895], ["O", 0.145, 0.2917, 0.6271], ["O", 0.1723, 0.0341, 0.6673], ["O", 0.8628, 0.4568, 0.6125], ["Tm", 0.8805, 0.8843, 0.8969], ["Tm", 0.1095, 0.3793, 0.5587], ["Tm", 0.5675, 0.6325, 0.7555], ["O", 0.4935, 0.514, 0.8859], ["O", 0.2386, 0.5224, 0.8765], ["Tm", 0.1713, 0.1562, 0.8046], ["O", 0.4818, 0.2424, 0.9339], ["O", 0.4747, 0.5034, 0.801], ["O", 0.2563, 0.0745, 0.7493], ["Tm", 0.0587, 0.8746, 0.5537], ["N", 0.4236, 0.5331, 0.7075], ["O", 0.9327, 0.7494, 0.5691], ["Tm", 0.3683, 0.6302, 0.8366], ["O", 0.7067, 0.5319, 0.7938], ["O", 0.4554, 0.919, 0.4916], ["O", 0.2489, 0.2575, 0.8804], ["O", 0.2908, 0.0219, 0.8374], ["Tm", 0.1068, 0.4269, 0.7419], ["O", 0.1754, 0.0137, 0.5761], ["O", 0.7215, 0.8408, 0.5069], ["Tm", 0.7673, 0.0725, 0.6448], ["Tm", 0.5928, 0.5457, 0.5566], ["Tm", 0.295, 0.6757, 0.7198], ["Tm", 0.2991, 0.9108, 0.6352], ["Tm", 0.6119, 0.4119, 0.8399], ["O", 0.7062, 0.6677, 0.5895], ["O", 0.9824, 0.4956, 0.7936], ["O", 0.9842, 0.7754, 0.9436], ["Tm", 0.6179, 0.6464, 0.9058], ["O", 0.6881, 0.1036, 0.7106], ["O", 0.7779, 0.9751, 0.9477], ["O", 0.2115, 0.5774, 0.7748], ["O", 0.6408, 0.0825, 0.4749], ["O", 0.2797, 0.6271, 0.644], ["Tm", 0.7875, 0.0097, 0.5283], ["O", 0.0746, 0.5554, 0.5862], ["O", 0.9217, 0.166, 0.6629], ["Tm", 0.347, 0.9306, 0.7805], ["N", 0.1383, 0.6199, 0.9763], ["O", 0.0117, 0.2696, 0.8612], ["O", 0.1167, 0.7647, 0.7105], ["Tm", 0.5563, 0.9341, 0.7037], ["Tm", 0.2572, 0.6477, 0.5731], ["Tm", 0.1051, 0.159, 0.9135], ["O", 0.1204, 0.1283, 0.986], ["Tm", 0.3988, 0.1394, 0.8766], ["Tm", 0.8739, 0.1481, 0.7321], ["N", 0.2744, 0.0108, 0.9311]]}, "definitions": "The barrier for holes is the channel's valence edge less the insulator's, and that for electrons is the insulator's conduction edge less the channel's. By our own rule, the glass's valence edge passes over one filled level for every 20 anions, which in oxides usually puts it 0.2 to 0.7 eV under the highest, and with nitrogen can put it further. Its conduction edge passes over up to as many empty levels that are spread over fewer than ten atoms.", "run_times": ["r²SCAN and HSE06 on the channel's crystal in our DFT code (8 atoms): 44 s on 16 vCPUs (Intel Xeon).", "melt, quench and vibrations of the glass with PET-MAD, 6 runs (102 atoms): 1,626 to 2,265 s each on 4 vCPUs (AMD EPYC).", "r²SCAN relaxation of the glass in our DFT code, 6 runs (102 atoms): 240 to 952 s each on 16 vCPUs (AMD EPYC, Intel Xeon).", "levels of the glass in our DFT code, once with HSE06 and twice with dielectric-dependent PBE0, 6 runs (102 atoms): 268 to 983 s each on 16 vCPUs (AMD EPYC, Intel Xeon).", "melt and quench of the insulator on the channel with PET-MAD, 10 runs (227 atoms): 635 to 1,503 s each on 16 vCPUs (AMD EPYC, Intel Xeon).", "r²SCAN relaxation of the stack in our DFT code, 10 runs (227 atoms): 363 to 1,202 s each on 16 vCPUs (AMD EPYC, Intel Xeon)."]}